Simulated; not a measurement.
{"formula": "Hf3CoC", "space_group": "Cmcm", "property": "orbital make-up of the electronic states", "method": {"name": "r²SCAN, with Löwdin's projections of the states", "program": "our DFT code", "known_error": "In our tests on 61 crystals, our DFT code and VASP agreed within 0.05 eV on a centre and 1 point on a share nine times in ten, but another choice of orbitals often changes a share by 10 to 60% of itself, and typically moves a centre by 0.1 eV, or by 0.3 for an early metal's d and 0.7 for a metal's p."}, "notes": ["Our DFT code projects the states on free atoms' orbitals, made orthogonal by Löwdin's method, and our own script averages over energy, so counts and shares are approximate.", "A shell's centre is the mean energy of the middle 80% of its filled states, over all its element's atoms, and its marks are the means around their 10% and 90% points. Its count includes its share of the bonds, so a formally empty shell has one too.", "Energies are from the Fermi level, and states are counted down to −12 eV, or −17 for Hf 5d and C 2p. A shell may have gaps between its marks, so its centre is a mean and needn't be a level. Weight in a distant band can pull a mark far out, and the centre too.", "Densities of states are of both spins, and are converged to about 5%, except beside narrow peaks and in dips. Those at the Fermi level are averaged over about 0.1 eV, so beside a steep edge they take in its tail.", "The rest of the states lies in shells that aren't named, such as most elements' outer s, or in no orbital, as between the atoms. Most metals' empty p shells aren't projected on, so their neighbours' counts and shares take in part of that weight.", "These states are calculated without spin–orbit coupling, which would split Hf 5d.", "The remaining notes are on the crystal's structure and ground state.", "r²SCAN puts the magnetic metals Cr, Fe and Co too low in energy beside many of their compounds, so one that has been made can seem unstable, most of all where that element is among its competing phases.", "r²SCAN can give a metal moments that are too large, or that the real one lacks, and can choose the wrong order."], "values": {"filled_shells": {"Hf 5d": {"electrons_per_atom": 3.0, "centre_eV": -2.14, "lower_mark_eV": -5.8, "upper_mark_eV": -0.3}, "Co 3d": {"electrons_per_atom": 7.8, "centre_eV": -1.91, "lower_mark_eV": -2.9, "upper_mark_eV": -0.9}, "C 2p": {"electrons_per_atom": 3.4, "centre_eV": -3.07, "lower_mark_eV": -5.0, "upper_mark_eV": -1.2}}, "states_at_the_fermi_level_per_eV_per_atom": 0.53, "mean_states_per_eV_per_atom_in_ranges_from_the_fermi_level": {"−1.5 to 0 eV": 0.92, "−0.3 to 0 eV": 0.83, "0 to 0.3 eV": 0.47, "0 to 1.5 eV": 0.54}, "shares_at_the_fermi_level_percent": {"Hf 5d": 64, "Co 3d": 18, "C 2p": 4, "the rest": 13}, "states_at_the_fermi_level_per_eV_per_atom_of_its_element": {"Hf 5d": 0.57, "Co 3d": 0.47, "C 2p": 0.12}}, "structure": {"cell": {"a": 3.27, "b": 11.164, "c": 8.76}, "sites": [["Hf", "4c", 0, 0.0669, 0.25], ["Hf", "8f", 0, 0.3673, 0.0642], ["Co", "4c", 0, 0.7482, 0.25], ["C", "4a", 0, 0, 0]], "relaxed_in": "r²SCAN", "starting_structure": "a calculated one from the Open Quantum Materials Database"}, "ground_state": {"method": "r²SCAN", "program": "our DFT code", "energy_above_hull_meV_per_atom": 71, "magnetic_order": "antiferromagnetic"}, "notes_on_the_results": {"notes": ["Within 1.5 eV of the Fermi level the density of states, per eV and atom and averaged over about 0.1 eV, is highest (1.22) at −1.35 eV. Within 1.5 eV of the Fermi level it is lowest (0.40) at +0.75 eV."]}, "run_times": {"this_property": ["Our DFT code, r²SCAN single point with density of states (20 atoms, 176 k-points, 960-point k-mesh for the density of states, spin-polarised): 6.1 min on 16 vCPUs (Intel Xeon)."]}}